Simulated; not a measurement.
{"formula": "InHTe", "space_group": "C2/m", "property": "band gap", "method": {"name": "HSE06, without phonons or spin–orbit coupling, but for the values that name the coupling", "program": "dft", "known_error": "In our tests on 150 semiconductors to which it gave 1 to 4 eV, HSE06 missed the measured gap by 0.3 eV on average, and was up to about 1 eV too narrow in ionic ones."}, "notes": ["The change that spin–orbit coupling makes to the gap is from HSE06 made self-consistent with it.", "In our tests on 16 gaps under 4 eV, HSE06 with the coupling was 0.2 eV narrower than measured on average, and it can be 1 eV narrower in an ionic crystal.", "Coordinates of k are in the reciprocal axes of the conventional cell."], "structure": {"cell": {"a": 7.478, "b": 4.318, "c": 10.751, "beta": 90.64}, "sites": [["In", "4i", 0.0015, 1, 0.129], ["H", "4i", 0.0491, 1, 0.5064], ["Te", "4i", 0.3297, 1, 0.7432]], "relaxed_in": "r²SCAN+rVV10", "starting_structure": "a calculated one from the Open Quantum Materials Database"}, "values": {"band_gap_eV": 1.95, "gap_type": "indirect", "valence_top_at": "Γ", "conduction_bottom_at": "zone-boundary point k = (1, 0, 0)", "least_direct_gap_eV": 2.09, "least_direct_gap_at": "Γ", "band_gap_with_spin_orbit_eV": 1.78, "least_direct_gap_with_spin_orbit_eV": 1.93}, "ground_state": {"method": "r²SCAN+rVV10", "program": "dft", "energy_above_hull_meV_per_atom": 21, "band_gap_eV": 1.56, "band_gap_with_spin_orbit_eV": 1.42, "magnetic_order": "none"}, "notes_on_the_results": {"notes": ["The remaining notes are on the crystal's structure and ground state.", "The crystal's relaxation began in space group P-1 with 6 atoms in the primitive cell, and ended within 0.03 Å of the higher symmetry of space group C2/m."]}, "run_times": {"this_property": ["HSE06 single point with band energies, 2 runs (6 atoms): 8 s (60 k-points, bands at 4 k-points) and 10 s (24 k-points, bands at 1 k-point) on 16 vCPUs.", "HSE06+SOC single point with band energies (6 atoms, 24 k-points, bands at 1 k-point): 23 s on 16 vCPUs (Intel Xeon).", "Together these used 11 vCPU-minutes."]}}